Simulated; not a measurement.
{"formula": "PbBiBS4", "space_group": "P2_1", "property": "Bader charges", "method": {"name": "r²SCAN+rVV10, with Bader's analysis of the density", "program": "our DFT code", "known_error": "In our tests on over 100 crystals, our DFT code's and VASP's mean charges of an element differed by 0.01 e in the median, and by about 0.3 e at most, in perchlorates, where our DFT code's match a calculation with all the electrons."}, "notes": ["Sites are numbered by element in the order of the structure's list, and are given only where an element's atoms differ by 0.05 e or more.", "A Bader charge is not an oxidation state: in a salt it's usually smaller, and in an alloy it also counts how the atoms share the space.", "Our own script averages the atoms' charges, and gives any maximum of the density on a bond between two like atoms of a non-metal or metalloid to those atoms.", "The values leave out spin–orbit coupling.", "The remaining notes are on the crystal's structure and ground state.", "Without spin–orbit coupling, the gap in r²SCAN+rVV10 of a compound of Pb, Bi or Po can be far wider than the real one, as it is in PbTe and Bi₂Te₃.", "With spin–orbit coupling a gap in r²SCAN+rVV10 is usually too narrow, so it needn't be nearer the real one than the gap without."], "structure": {"cell": {"a": 5.963, "b": 6.268, "c": 9.165, "beta": 107.67}, "sites": [["Pb", "2a", 0.2451, 0, 0.445], ["Bi", "2a", 0.1808, 0.949, 0.8537], ["B", "2a", 0.3424, 0.4386, 0.8051], ["S", "2a", 0.0671, 0.4287, 0.8498], ["S", "2a", 0.1089, 0.431, 0.419], ["S", "2a", 0.4909, 0.1939, 0.7836], ["S", "2a", 0.4923, 0.684, 0.7935]], "relaxed_in": "r²SCAN+rVV10", "starting_structure": "a calculated one from the Materials Project"}, "values": {"mean_charges_e": {"Pb": 1.1, "Bi": 1.34, "B": 1.77, "S": -1.05}, "charges_of_unlike_sites_e": {"S1": -1.15, "S2": -0.9, "S3": -1.07, "S4": -1.1}, "mean_basin_volumes_Å3": {"Pb": 25.2, "Bi": 24.2, "B": 3.9, "S": 27.5}}, "ground_state": {"method": "r²SCAN+rVV10", "program": "our DFT code", "energy_above_hull_meV_per_atom": 8, "magnetic_order": "none"}, "run_times": {"this_property": ["Our DFT code, r²SCAN+rVV10 single point with Bader charges (14 atoms, 120 k-points): 15 s on 16 vCPUs (Intel Xeon)."]}}